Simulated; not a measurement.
{"formula": "CaZn2IrO6", "space_group": "C2/c", "property": "Mössbauer parameters", "of": {"nucleus": "193Ir"}, "method": {"name": "r²SCAN", "program": "dft", "known_error": "These runs use the DFT code's usual PAW data, as the ground state did."}, "notes": ["The hyperfine field rests on the calculated magnetic order, leaves out its orbital and dipolar parts, which can be as large, and isn't given as a value. It has hardly been tested at this nucleus, and may be several times off.", "Spin–orbit coupling is left out, which can move the gradients at and beside Ir. In our tests it moved some heavy elements' by next to nothing, and Bi's in Bi₂Se₃ by over half.", "The gradients are those of the magnetic state, whose order, uneven filling of the orbitals or slight distortion can give a site a gradient or an asymmetry that the structure's symmetry forbids.", "The gradient at Ir depends on how its open d shell is filled, which spin–orbit coupling, left out here, can change. In our tests on four salts of Fe with nearly degenerate d orbitals, the splittings were mostly 1.6 to 3 times too large.", "The remaining notes are on the crystal's structure and ground state.", "The magnetic orders were compared without spin–orbit coupling, which is strong on Ir, and can change which is lowest.", "r²SCAN can choose the wrong magnetic order, or give one to a crystal that really has none."], "caution": "The crystal's structure or ground state is in some doubt; see the notes after the results.", "values": {"sites": {"Ir": {"isomer_shift_mm_per_s": 0.63, "quadrupole_splitting_mm_per_s": -2.61, "Vzz_1e21_V_per_m2": -16.8, "asymmetry": 0.2, "Vzz_axis": "towards a neighbouring O", "contact_hyperfine_field_T": null}}}, "structure": {"cell": {"a": 9.416, "b": 9.428, "c": 5.55, "beta": 96.28}, "sites": [["Ca", "4e", 0, 0.0906, 0.25], ["Zn", "8f", 0.1778, 0.4075, 0.3015], ["Ir", "4e", 0, 0.7277, 0.25], ["O", "8f", 0.1039, 0.2707, 0.0624], ["O", "8f", 0.1164, 0.1156, 0.6375], ["O", "8f", 0.1275, 0.4122, 0.6369]], "relaxed_in": "r²SCAN", "starting_structure": "a calculated one from the Alexandria database"}, "ground_state": {"method": "r²SCAN", "program": "dft", "energy_above_hull_meV_per_atom": 56, "magnetic_order": "antiferromagnetic"}, "notes_on_the_results": {"notes": ["The parameters are for atoms at rest. Velocities are for the γ ray of 73 keV. The splitting has the sign of eQVzz, for the ground level's tabulated quadrupole moment Q of +751 mb (Stone, IAEA, INDC(NDS)-0833, 2021).", "At Ir the calculation gives a contact hyperfine field of size 83.6 T.", "By Löwdin's projections in the DFT code, Ir's d orbitals hold 6.53 electrons, and dxy + dx²−y² − (dxz + dyz)/2 − dz² is +0.01, with z along the axis of Vzz. These counts move charge from anions to cations, so they compare only between sites with like neighbours, and to about 0.03 electron. A positive imbalance makes Vzz more positive, but uneven p orbitals, which aren't counted, often outweigh it.", "The isomer shift is against Ir metal, from the density at the nucleus by a straight line that is fitted to the measured shifts of 7 sites. So few sites make the known error itself unsure, and five of them are complex ions, which we calculated in salts of our own choice.", "The remaining notes are on the crystal's structure and ground state.", "Without a U, the gap in r²SCAN of a compound with moments on an open d shell can be several times too narrow."]}, "run_times": {"this_property": ["r²SCAN single point with electric field gradients (20 atoms, 160 k-points, spin-polarised): 5.9 min on 4 vCPUs (Intel Xeon).", "r²SCAN single point (20 atoms, 160 k-points, spin-polarised): 56 s on 16 vCPUs (AMD EPYC).", "Together these used 39 vCPU-minutes."]}}